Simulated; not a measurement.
{"formula": "ScAl5", "space_group": "Cmmm", "property": "Bader charges", "method": {"name": "r²SCAN, with Bader's analysis of the density", "program": "our DFT code", "known_error": "In our tests on over 100 crystals, our DFT code's and VASP's mean charges of an element differed by 0.01 e in the median, and by about 0.3 e at most, in perchlorates, where our DFT code's match a calculation with all the electrons."}, "notes": ["Sites are numbered by element in the order of the structure's list, and are given only where an element's atoms differ by 0.05 e or more.", "A Bader charge is not an oxidation state: in a salt it's usually smaller, and in an alloy it also counts how the atoms share the space.", "Our own script averages the atoms' charges, and gives any maximum of the density on a bond between two like atoms of a non-metal or metalloid to those atoms.", "Electrons between the atoms, as in an electride, count as an atom's unless the density has a maximum there."], "structure": {"cell": {"a": 4.066, "b": 12.165, "c": 4.082}, "sites": [["Sc", "2a", 0, 0, 0], ["Al", "2c", 0.5, 0, 0.5], ["Al", "4i", 0, 0.3294, 0], ["Al", "4j", 0, 0.1704, 0.5]], "relaxed_in": "r²SCAN", "starting_structure": "a calculated one from the Alexandria database"}, "values": {"mean_charges_e": {"Sc": 1.26, "Al": -0.25}, "charges_of_unlike_sites_e": {"Al1": -0.31, "Al2": -0.13, "Al3": -0.35}, "mean_basin_volumes_Å3": {"Sc": 11.6, "Al": 17.9}}, "ground_state": {"method": "r²SCAN", "program": "our DFT code", "energy_above_hull_meV_per_atom": 65, "magnetic_order": "none"}, "run_times": {"this_property": ["Our DFT code, r²SCAN single point with Bader charges (6 atoms, 864 k-points): 15 s on 4 vCPUs (AMD EPYC)."]}}